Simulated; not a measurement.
{"formula": "Mn5Si3", "space_group": "P6_3/mcm", "property": "relaxed structure and formation energy", "method": {"name": "r²SCAN", "program": "dft", "known_error": "On magnetic metals in our tests, it missed measured formation enthalpies by 0.08 eV per atom and volumes by 2% on average."}, "notes": ["A learned potential took the relaxation's first steps, and DFT finished it. No distortion of lower symmetry was looked for, except any that an order of spins or orbitals brings, so the crystal may be unstable against one.", "The hull is built from a list of measured and predicted phases of these elements, in the same method. Most of those were relaxed by a learned potential and then loosely by DFT, which in a few left the potential's cell as it was.", "In our tests the cohesive energies of 22 transition metals missed by 0.4 eV per atom on average, and a compound carries its elements' errors in proportion.", "The states at the Fermi level are averaged over about 0.1 eV.", "A label such as Mn1 counts that element's sites, in the structure's order.", "The formation energy is relative to antiferromagnetic δ-Mn (lower in r²SCAN than its usual form) and diamond Si.", "r²SCAN can give a metal moments that are too large, or that the real one lacks, and can choose the wrong order.", "r²SCAN's large moments on Mn made several metals' volumes over 5% too large in our tests."], "structure": {"cell": {"a": 6.961, "c": 4.822}, "sites": [["Mn", "4d", "1/3", "2/3", 0], ["Mn", "6g", 0.2428, 0, 0.25], ["Si", "6g", 0.5999, 0, 0.25]], "relaxed_in": "r²SCAN", "before_relaxation": {"source": "a measured one from the Crystallography Open Database", "space_group": "P6_3/mcm", "cell": {"a": 6.91, "c": 4.814}, "sites": [["Mn", "4d", "1/3", "2/3", 0], ["Mn", "6g", 0.2358, 0, 0.25], ["Si", "6g", 0.5992, 0, 0.25]]}}, "values": {"formation_energy_eV_per_atom": -0.378, "energy_above_hull_meV_per_atom": 0, "cohesive_energy_eV_per_atom": 4.15, "band_gap_eV": 0.0, "states_at_fermi_level_per_eV_per_atom": 0.35, "unenhanced_sommerfeld_coefficient_mJ_per_K2_per_mol_of_atoms": 0.83, "density_g_per_cm3": 5.89, "volume_Å3_per_atom": 12.65, "magnetic_order": "ferromagnetic", "kind_of_order_is_decided_in_this_method": true, "net_moment_μB_per_formula_unit": 14.02, "dimensions_of_bonding": 3, "is_polar": false, "nearest_neighbours_Å": {"Mn–Mn": 2.41, "Mn–Si": 2.43}, "neighbours": {"Mn1": "8 Mn (2 at 2.41 and 6 at 2.95 Å) and 6 Si at 2.44 Å", "Mn2": "5 Si (2 at 2.43, 1 at 2.49 and 2 at 2.65 Å) and 10 Mn (2 at 2.93, 4 at 2.94 and 4 at 2.95 Å)", "Si": "9 Mn at 2.43 to 2.65 Å and 2 Si at 2.78 Å"}, "lowest_mixture_of_other_formulas": [{"formula": "Mn6Si5", "space_group": "Ibam", "share_of_atoms": 0.611, "formation_energy_eV_per_atom": -0.341, "structure_is_by_analogy": true}, {"formula": "Mn3Si", "space_group": "Pm-3m", "share_of_atoms": 0.389, "formation_energy_eV_per_atom": -0.232, "structure_is_by_analogy": true}], "energy_above_that_mixture_meV_per_atom": -80}, "measured": ["Measured at an unlisted temperature: a = 6.910 Å and c = 4.814 Å (Acta Chemica Scandinavica, 1960; COD 9016260). The relaxed volume is 1.6% larger. In the measured cell, the relaxed fractional coordinates put every atom within 0.05 Å of its measured place.", "The measured magnetic order is antiferromagnetic, non-collinear, on a bulk sample, at low temperature (quoted by Kang et al., arXiv:2403.14215, 2024).", "The measured ordered moment of its Mn atoms is 2.3 μB, the largest of the sites' moments (quoted by dos Santos et al., arXiv:2011.05455, 2020).", "The measured Néel temperature is 99 K, on a bulk sample (quoted by Kang et al., arXiv:2403.14215, 2024).", "The measured melting point is 1573 K (assessed by the Alloy Phase Diagram Program).", "A real order can be non-collinear, or repeat over a longer distance than any of the few arrangements that are calculated.", "An ordered moment that is measured by neutrons includes the orbital part, and in an antiferromagnet is lowered by zero-point fluctuations of the spins, while a calculated one is the spin within a sphere.", "Measured: band gap 0 eV (metallic, no gap).", "Measured: density 6.02 g/cm³ (hexagonal, theoretical density).", "Measured: formation enthalpy -230.1 kJ/mol.", "Measured: formation enthalpy -231 kJ/mol, or -0.299 eV/atom (298 K).", "Measured: formation enthalpy -242 kJ/mol, or -0.313 eV/atom (298 K).", "Measured: volume 12.38 Å³/atom (diffraction).", "Measured: volume 12.44 Å³/atom (diffraction)."], "notes_on_the_results": {"notes": ["Learned potentials relaxed some other structures of this formula and put them higher, and DFT didn't calculate them. The nearest are in space groups I4/mcm and Pmma, and are estimated to lie about 65 and 485 meV per atom higher.", "The relaxed crystal is itself among the listed phases, one from the Materials Project, and the Materials Project or the COD lists a sample in its space group."]}, "run_times": {"relaxation_and_ground_state": ["r²SCAN single point, 4 runs (spin-polarised): from 30 s (16 atoms, 80 k-points) to 2.7 min (32 atoms, 144 k-points, light settings) on 4 vCPUs, summing to 5.5 min.", "r²SCAN single point, 13 runs (spin-polarised): from 29 s (16 atoms, 288 k-points, light settings) to 3.6 min (32 atoms, 245 k-points) on 16 vCPUs, summing to 16 min.", "r²SCAN single point, 2 runs (spin-polarised, light settings): 11 s (32 atoms, 144 k-points) and 62 s (16 atoms, 288 k-points) on one H100 GPU.", "r²SCAN relaxation, 3 runs (spin-polarised): from 2.1 min (16 atoms, 288 k-points, 8 steps) to 8.3 min (32 atoms, 96 k-points, 7 steps) on 16 vCPUs, summing to 13 min.", "r²SCAN single point, with its SCF unconverged (16 atoms, 288 k-points, spin-polarised, light settings): 15 min on 4 vCPUs (Intel Xeon 6975P-C).", "r²SCAN single point with band energies (16 atoms, 490 k-points, bands at 120 k-points, spin-polarised): 57 s on 16 vCPUs (AMD EPYC).", "Together these used 9.3 vCPU-hours and 73 s of an H100."]}}